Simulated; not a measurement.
{"formula": "Th3Au4", "space_group": "R-3", "property": "plasma frequency and Fermi velocity", "method": {"name": "r²SCAN", "program": "The DFT code and BoltzTraP2 26.3.1", "known_error": "In our tests on 28 metals, its plasma frequencies missed the measured ones by 13% in the median and were mostly too high, most of all in the magnets Fe and FeSn, at 1.7 and 2.6 times the measured."}, "notes": ["BoltzTraP2 interpolated the bands from 6702 irreducible k-points. The sums over the Fermi surface are at 300 K, without spin–orbit coupling. The plasma frequency is Drude's, unscreened. All electrons are taken to have one mean free path λ, which isn't calculated. Correlations that make electrons heavier are left out."], "structure": {"cell": {"a": 13.795, "c": 6.293}, "sites": [["Th", "18f", 0.0455, 0.2108, 0.2384], ["Au", "3a", 0, 0, 0], ["Au", "3b", 0, 0, 0.5], ["Au", "18f", 0.0551, 0.447, 0.376]], "relaxed_in": "r²SCAN", "starting_structure": "a calculated one from the Materials Project"}, "values": {"plasma_frequency_eV": 2.14, "rms_fermi_velocity_1e5_m_per_s": 2.2, "resistivity_times_mean_free_path_1e-16_ohm_m2": 26.1, "lowest_plasma_frequency_eV": 1.94, "highest_plasma_frequency_eV": 2.24, "resistivity_times_mean_free_path_along_best_axis_1e-16_ohm_m2": 24.7, "resistivity_times_mean_free_path_along_worst_axis_1e-16_ohm_m2": 29.4}, "ground_state": {"method": "r²SCAN", "program": "dft", "energy_above_hull_meV_per_atom": 0, "magnetic_order": "none"}, "notes_on_the_results": {"notes": ["The plasma frequency is 2.24 eV in the ab plane and 1.94 along c, with a root mean square of 2.14. On their own k-mesh, these sums have 0.89 states per eV and atom at the Fermi level.", "The resistivity times λ is 24.7 × 10⁻¹⁶ Ω m² in the ab plane and 29.4 along c, with a harmonic mean of 26.1."]}, "run_times": {"this_property": ["r²SCAN single point with band energies, 17 runs (14 atoms, 135 k-points): from 18 s (bands at 46 k-points) to 99 s (bands at 1,156 k-points) on 16 vCPUs (AMD EPYC), summing to 18 min.", "BoltzTraP2, band interpolation and Boltzmann transport, 5 runs (14 atoms, 9 bands): from 3 s (46 irreducible k-points) to 39 s (2,312 irreducible k-points) on 4 vCPUs (AMD EPYC), summing to 58 s.", "BoltzTraP2, band interpolation and Boltzmann transport (14 atoms, 9 bands, 6,702 irreducible k-points): 2.2 min on 32 vCPUs (AMD EPYC).", "Together these used 6.1 vCPU-hours."]}}